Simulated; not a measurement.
{"formula": "CuAlSe2", "space_group": "P4_2/m", "property": "effective masses", "method": {"name": "r²SCAN+rVV10 without spin–orbit coupling or phonons, as the bare bands' conductivity masses, averaged over each edge's carriers at 300 K", "program": "The DFT code and BoltzTraP2 26.3.1", "known_error": "In our tests against HSE06 with spin–orbit coupling, r²SCAN's mean masses were 8% off for the electrons of 12 semiconductors and 13% off for the holes of nine, which were mostly too light."}, "notes": ["A carrier's mass is the harmonic mean over directions.", "The distance to the next band is the least at one k-point, among the states within 0.1 eV of the edge.", "Coordinates of k are in the reciprocal axes of the conventional cell.", "The remaining notes are on the crystal's structure and ground state.", "r²SCAN+rVV10 puts Cu's and Ag's filled d levels too high, so such a compound's gap is typically 0.6 to 1.1 eV too narrow, and can close."], "structure": {"cell": {"a": 5.724, "c": 6.099}, "sites": [["Cu", "2c", 0, 0.5, 0], ["Al", "2e", 0, 0, 0.25], ["Se", "4j", 0.2593, 0.2017, 0]], "relaxed_in": "r²SCAN+rVV10", "starting_structure": "a calculated one from the Open Quantum Materials Database"}, "values": {"electron_mass_mₑ": 0.73, "electron_masses_by_direction_mₑ": {"in the ab plane": 0.85, "along c": 0.56}, "electron_density_of_states_mass_mₑ": 1.5, "effective_density_of_conduction_states_at_300_K_per_cm3": 4.4e+19, "conduction_bottom_at": "near k = (0.03, 0.1, 0)", "distance_to_the_next_conduction_band_eV": 0.0, "hole_mass_mₑ": 1.0, "hole_masses_by_direction_mₑ": {"in the ab plane": 1.5, "along c": 0.63}, "hole_density_of_states_mass_mₑ": 1.7, "effective_density_of_valence_states_at_300_K_per_cm3": 5.6e+19, "valence_top_at": "R", "distance_to_the_next_valence_band_eV": 0.18}, "ground_state": {"method": "r²SCAN+rVV10", "program": "dft", "energy_above_hull_meV_per_atom": 147, "magnetic_order": "none"}, "notes_on_the_results": {"notes": ["The remaining notes are on the crystal's structure and ground state.", "The crystal lies 147 meV per atom above another structure of this formula, a measured one (COD 1542202) in space group I-42d."]}, "run_times": {"this_property": ["r²SCAN+rVV10 single point with band energies (8 atoms, 48 k-points, bands at 42 k-points): 8 s on 4 vCPUs (AMD EPYC).", "r²SCAN+rVV10 single point with band energies, 5 runs (8 atoms, 48 k-points): from 6 s (bands at 264 k-points) to 15 s (bands at 320 k-points) on 16 vCPUs (AMD EPYC), summing to 57 s.", "BoltzTraP2, band interpolation and Boltzmann transport (8 atoms, 6 bands, 752 irreducible k-points): 24 s on 4 vCPUs (Intel Xeon).", "Together these used 17 vCPU-minutes."]}}